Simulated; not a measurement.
{"formula": "BaPd2Si2", "space_group": "C2/m", "property": "electric field gradients and quadrupole couplings", "method": {"name": "r²SCAN", "program": "our DFT code", "known_error": "In our tests on 74 crystals, 83 quadrupole couplings of various elements lay typically 10% from the measured ones, and within 25% four times in five, though small ones can be far off."}, "notes": ["The gradients are for atoms at rest. Vzz is the tensor's principal value of largest size. A coupling is the size of eQVzz/h, for the isotope's tabulated quadrupole moment Q (Stone, IAEA, INDC(NDS)-0833, 2021).", "The gradient at Pd is what is left of large parts that cancel. In our repeats of gradients over 0.3 × 10²¹ V/m² that passed our other checks, our DFT code's and VASP's sizes differed by over a quarter at 3 of 36 sites of Pd and 12 of 55 of Pt."], "caution": "Some of these results are doubtful; see the notes after them.", "structure": {"cell": {"a": 5.618, "b": 6.995, "c": 6.182, "beta": 111.62}, "sites": [["Ba", "2a", 0, 0, 0], ["Pd", "4h", 0, 0.2029, 0.5], ["Si", "4i", 0.3718, 0, 0.6358]], "relaxed_in": "r²SCAN", "starting_structure": "a calculated one from the Alexandria database"}, "values": {"sites": {"Ba": {"Vzz_1e21_V_per_m2": -12.8, "asymmetry": 0.9, "Vzz_axis": "at 29° to its shortest bond (to Pd)", "isotope": "137Ba", "quadrupole_coupling_size_MHz": 72.8, "highest_NQR_line_MHz": 41.0}, "Pd": {"Vzz_1e21_V_per_m2": 8.65, "asymmetry": 0.53, "isotope": "105Pd", "quadrupole_coupling_size_MHz": 138, "highest_NQR_line_MHz": 39.5}, "Si": {"Vzz_1e21_V_per_m2": 2.73, "asymmetry": 0.42}}}, "ground_state": {"method": "r²SCAN", "program": "our DFT code", "energy_above_hull_meV_per_atom": 25, "magnetic_order": "none"}, "notes_on_the_results": {"notes": ["At Pd and Si, a coarser mesh of k-points may change the gradient by up to a quarter, or by 0.04 × 10²¹ V/m² where it is small.", "Where the asymmetry is near 1, Vzz's sign and axis say little.", "The remaining notes are on the crystal's structure and ground state.", "The crystal lies 25 meV per atom above another structure of this formula, one built by analogy with a form of BaPt₂Si₂, in space group C2/c."]}, "run_times": {"this_property": ["Our DFT code, r²SCAN single point with electric field gradients, 2 runs (5 atoms): 10 s (1,800 k-points) and 16 s (4,212 k-points) on 16 vCPUs (AMD EPYC)."]}}